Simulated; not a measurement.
{"material": "HfO2 with In on 6.25% of the cation sites and compensating vacancies on 1.56% of the O sites, as a (001) film at -2% biaxial strain", "series": ["HfO2 with 2 X on cation sites and 1 anion vacancy, in a cell of 32 formula units, as a (001) film at -2% strain: the element X changes", "Fluorite oxides with 2 In on cation sites and 1 anion vacancy, in a cell of 32 formula units, as a (001) film at -2% strain: the host changes", "HfO2 with 2 In on cation sites and 1 anion vacancy, in a cell of 32 formula units, as a (001) film: the strain changes"], "method": "Plane-wave PAW DFT in our DFT code, with static nuclei, in a neutral periodic cell of 32 formula units, Hf30In2O63. Structures were searched with the learned potential PET-MAD, which also proposed the steps, and relaxed on r²SCAN+rVV10's forces at the k-point (¼, ¼, ¼). Values in r²SCAN, PBEsol and LDA are each relaxed again in that functional, on its own lattice, and HSE06's are single points on the r²SCAN+rVV10 structures. Energies, gaps and charges are taken on four k-points that include Γ, after a search for lower electronic states, which also tries spin in the main method, and in the others if the gap is narrow. A gap is between the last filled and the first empty level there, a defect's included. The smooth cutoff is centred at 570 eV, or 510 eV in HSE06. The film is a bulk cell with no surfaces, whose plane is held at this strain from the same composition's stress-free polar phase (positive is tensile). It can stretch and shear out of that plane. The polar phase's long axis is a, its polar and spacer layers alternate along b, and its polar axis is c. Space groups are those of the pure oxides. The starting state was tested for a plateau by relaxing its atoms further, towards 0.001 eV/Å, and then its cell if they moved, and any fall of over 0.5 meV per formula unit was kept. The reversed states and any minimum on a route weren't tested so. The cations are in one fixed quasi-random arrangement. Coordinations are Hoppe's effective ones, with their weighted bond lengths. The dopants' and vacancies' sites aren't searched again in the reversed state, so it can differ in energy. Uniform reversal is a climbing elastic band on which the rows of anions along c are held in step, as is the ions' net shift along a and b. The atoms are otherwise free. A barrier is its top over the starting state. That top wasn't tested for a second unstable direction, so a lower way may lie beside it. The polarisation is half the charge that a reversal moves along c, by Berry phases. Those phases, and the images' and the reversed state's energies, are at (¼, ¼, ¼). The steepest slope is the field along c at which the band's own path would run downhill throughout. Nothing is relaxed in a field, so it only estimates the intrinsic coercive field. Real films switch by nuclei and moving walls, at lower fields. The free path holds no atoms, and its barrier depends on the cell's size. It was searched with PET-MAD, on which its way between the saddles rests. The other methods have only the saddle that is highest in the main one.", "known_errors": ["The checks against measurements give mean differences, for r²SCAN+rVV10 unless another method is named. Our marks were set beforehand. A value's is in brackets, and changes between compositions or stresses have to be within 50% of their size, with 80% going the right way.", "The polarisation by the tetragonal route, against spontaneous ones inferred from Y-doped HfO2 films: 12% off on 3 values (mark 20%). This met our marks.", "That polarisation, against √3 times the remanent one of (111) HfO2 films with Ce, Y or Zr: 2.1 times as large on 5 values (mark 20%); the changes are 46% off; 2 of 2 go the right way. This missed our marks. A remanent value counts only the part of a film that is polar and switches.", "The steepest slope of a uniform reversal's energy against its polarisation, on the route where it's least, against the coercive fields along c of (111) HfO2 films with Ce, Y or Zr: 7.7 times as large on 5 values (mark 50%). This missed our marks. Films switch by nuclei and moving walls.", "Barriers have no measured values. Other dopants weren't checked, nor the effects of vacancies or strain.", "VASP's r²SCAN+rVV10 differs by 4% on 22 barriers (of 74 meV per formula unit on average).", "In undoped crystals, on 24 barriers (of 106 meV per formula unit on average), the differences from the RPA are 5% for r²SCAN+rVV10, 7% for r²SCAN, 5% for PBEsol, 9% for LDA and 12% for HSE06.", "The free path is searched twice, the second time harder, and the lower sound one is kept. ", "Our DFT code warns that the Berry phases' mesh is coarse, but 2×2×4 k-points changed 15 polarisations by 0.3% at most.", "Another quasi-random arrangement of the dopants changed 48 uniform barriers by 11% on average, and 37 meV per formula unit at most."], "starting_state": {"r²SCAN+rVV10": {"a_b_c_A": [5.127, 4.928, 5.131], "angles_deg": [90.1, 89.9, 90.0], "volume_per_cation_site_A3": 32.41, "by_element": {"In": {"coordination": 6.1, "bond_A": 2.155, "bader_charge_e": 2.01}, "Hf": {"coordination": 6.7, "bond_A": 2.113, "bader_charge_e": 2.72}, "O": {"coordination": 3.4, "bond_A": 2.114, "bader_charge_e": -1.36}}, "mean_anion_shifts_from_fluorite_A": {"tetragonal_along_a": 0.324, "polar_along_c": 0.279, "antipolar_along_c": 0.284}, "mean_stress_in_the_plane_GPa": -10.2}, "gap_eV": {"r²SCAN+rVV10": 3.91, "HSE06": 5.05}}, "uniform_reversal": {"by the tetragonal structure": {"motion": "The threefold oxygens go back through their fluorite sites, and the same layers end polar.", "barrier_meV_per_formula_unit": {"r²SCAN+rVV10": 64.3, "r²SCAN": 65.3, "PBEsol": 59.1, "LDA": 55.5, "HSE06": 58.3}, "polarisation_uC_per_cm2": {"r²SCAN+rVV10": 55.7, "r²SCAN": 54.3, "PBEsol": 55.9, "LDA": 57.5}, "steepest_slope_as_a_field_there_and_back_MV_per_cm": {"r²SCAN+rVV10": [15.9, 17.5], "r²SCAN": [15.6, 17.4], "PBEsol": [15.1, 16.7], "LDA": [15.2, 16.1]}, "reversed_state's_energy_meV_per_formula_unit": {"r²SCAN+rVV10": -3.8, "r²SCAN": -3.5, "PBEsol": -3.0, "LDA": -3.0}, "r²SCAN+rVV10": {"tetragonal_minimum": "yes", "anions'_mean_travel_against_the_cations_A": 0.566, "effective_charge_of_an_anion_over_that_travel_e": -2.02, "images": {"charge_switched_uC_per_cm2": [0.0, 6.5, 13.4, 21.3, 31.5, 40.9, 55.0, 69.8, 79.9, 90.0, 97.9, 104.8, 111.3], "energy_meV_per_formula_unit": [0.0, 9.2, 30.4, 52.2, 62.7, 57.7, 50.5, 58.7, 64.5, 53.3, 29.4, 6.1, -3.8], "largest_force_left_eV_per_A": 0.03}}, "top": {"r²SCAN+rVV10": {"a_b_c_A": [5.127, 4.928, 5.122], "angles_deg": [89.8, 90.1, 90.0], "volume_per_cation_site_A3": 32.35, "by_element": {"In": {"coordination": 6.2, "bond_A": 2.182, "bader_charge_e": 2.02}, "Hf": {"coordination": 6.6, "bond_A": 2.115, "bader_charge_e": 2.73}, "O": {"coordination": 3.3, "bond_A": 2.117, "bader_charge_e": -1.36}}, "mean_anion_shifts_from_fluorite_A": {"tetragonal_along_a": 0.26, "polar_along_c": -0.116, "antipolar_along_c": -0.081}, "mean_stress_in_the_plane_GPa": -10.1}, "gap_eV": {"r²SCAN+rVV10": 4.11, "HSE06": 5.21}}}, "with the layers changing roles": {"motion": "The spacer layers turn polar as the polar ones turn into spacers. Halfway is the Pbcn structure, or the tetragonal one where the antipolar shift vanishes.", "barrier_meV_per_formula_unit": {"r²SCAN+rVV10": 70.1, "r²SCAN": 70.5, "PBEsol": 64.9, "LDA": 62.0, "HSE06": 64.6}, "polarisation_uC_per_cm2": {"r²SCAN+rVV10": 55.6, "r²SCAN": 54.3, "PBEsol": 55.9, "LDA": 57.5}, "steepest_slope_as_a_field_there_and_back_MV_per_cm": {"r²SCAN+rVV10": [16.2, 14.8], "r²SCAN": [16.2, 15.0], "PBEsol": [15.7, 13.8], "LDA": [15.1, 13.4]}, "reversed_state's_energy_meV_per_formula_unit": {"r²SCAN+rVV10": 12.8, "r²SCAN": 12.6, "PBEsol": 13.5, "LDA": 14.4}, "antipolar_shift_near_halfway_A": {"r²SCAN+rVV10": 0.0, "r²SCAN": 0.0, "PBEsol": 0.0, "LDA": 0.0}, "r²SCAN+rVV10": {"anions'_mean_travel_against_the_cations_A": 0.567, "effective_charge_of_an_anion_over_that_travel_e": -2.02, "images": {"charge_switched_uC_per_cm2": [0.0, 3.7, 7.4, 11.2, 15.3, 19.7, 24.2, 29.4, 32.5, 41.0, 47.9, 57.8, 64.7, 71.8, 77.8, 81.3, 88.0, 92.4, 96.8, 100.8, 104.5, 107.9, 111.3], "energy_meV_per_formula_unit": [0.0, 3.3, 11.8, 23.7, 37.1, 49.5, 59.0, 64.2, 64.9, 60.8, 55.8, 53.9, 58.4, 64.5, 69.3, 70.2, 65.8, 57.2, 46.0, 34.0, 23.3, 15.8, 12.8], "largest_force_left_eV_per_A": 0.07}}, "top": {"r²SCAN+rVV10": {"a_b_c_A": [5.127, 4.928, 5.122], "angles_deg": [89.6, 90.3, 90.0], "volume_per_cation_site_A3": 32.35, "by_element": {"In": {"coordination": 6.3, "bond_A": 2.179, "bader_charge_e": 2.02}, "Hf": {"coordination": 6.5, "bond_A": 2.113, "bader_charge_e": 2.73}, "O": {"coordination": 3.3, "bond_A": 2.116, "bader_charge_e": -1.36}}, "mean_anion_shifts_from_fluorite_A": {"tetragonal_along_a": 0.263, "polar_along_c": -0.123, "antipolar_along_c": 0.092}, "mean_stress_in_the_plane_GPa": -10.4}, "gap_eV": {"r²SCAN+rVV10": 4.24, "HSE06": 5.33}}}, "across the cation planes": {"motion": "The threefold oxygens go on through a plane of cations, by the Pbcm structure. That moves charge the opposite way to the other two routes.", "barrier_meV_per_formula_unit": {"r²SCAN+rVV10": 162.1, "r²SCAN": 169.7, "PBEsol": 158.0, "HSE06": 178.3}, "polarisation_uC_per_cm2": {"r²SCAN+rVV10": 67.6, "r²SCAN": 68.3, "PBEsol": 67.4, "LDA": 67.9}, "steepest_slope_as_a_field_there_and_back_MV_per_cm": {"r²SCAN+rVV10": [22.6, 21.6], "r²SCAN": [23.2, 22.0], "PBEsol": [23.3, 22.1]}, "reversed_state's_energy_meV_per_formula_unit": {"r²SCAN+rVV10": 10.6, "r²SCAN": 10.4, "PBEsol": 10.3, "LDA": 11.2}, "no_field": "In LDA the band takes another way, or is too irregular for one.", "r²SCAN+rVV10": {"anions'_mean_travel_against_the_cations_A": 0.7, "effective_charge_of_an_anion_over_that_travel_e": -1.99, "images": {"charge_switched_uC_per_cm2": [0.0, 7.6, 18.9, 33.0, 49.8, 65.6, 78.6, 98.4, 115.2, 127.6, 135.3], "energy_meV_per_formula_unit": [0.0, 11.9, 57.7, 116.2, 152.8, 156.8, 162.1, 132.1, 63.4, 20.9, 10.6], "largest_force_left_eV_per_A": 0.04}}, "top": {"r²SCAN+rVV10": {"a_b_c_A": [5.127, 4.928, 5.115], "angles_deg": [89.5, 89.7, 90.0], "volume_per_cation_site_A3": 32.3, "by_element": {"In": {"coordination": 6.0, "bond_A": 2.161, "bader_charge_e": 2.01}, "Hf": {"coordination": 6.3, "bond_A": 2.105, "bader_charge_e": 2.71}, "O": {"coordination": 3.2, "bond_A": 2.099, "bader_charge_e": -1.35}}, "mean_anion_shifts_from_fluorite_A": {"tetragonal_along_a": 0.361, "polar_along_c": 0.682, "antipolar_along_c": 0.676}, "mean_stress_in_the_plane_GPa": -6.2}, "gap_eV": {"r²SCAN+rVV10": 3.81, "HSE06": 4.94}}}}, "easiest_uniform_route": {"r²SCAN+rVV10": "by the tetragonal structure", "r²SCAN": "by the tetragonal structure", "PBEsol": "by the tetragonal structure", "HSE06": "by the tetragonal structure"}, "lowest_free_path_found": {"search": "PET-MAD relaxed 14 paths, towards 3 reversed states. The one that was kept, by its r²SCAN+rVV10 top, began as the route across the cation planes, taken by single rows of oxygen. It has 9 high summits in PET-MAD, of which r²SCAN+rVV10 refined 1.", "barrier_meV_per_formula_unit": {"r²SCAN+rVV10": 37.0, "PBEsol": 35.9, "LDA": 35.1, "HSE06": 41.1}, "PET-MAD": {"deepest_well_on_the_way_under_both_polar_states_meV_per_formula_unit": 27}, "r²SCAN+rVV10": {"barrier_eV_per_cell": 1.18, "barrier_over_the_lowest_uniform_one": 0.58, "rows_of_oxygen_at_the_top": {"under a fifth of the way": 0, "on their way": 1, "over four fifths of the way": 7}}, "top": {"r²SCAN+rVV10": {"a_b_c_A": [5.127, 4.928, 5.123], "angles_deg": [89.8, 89.4, 90.0], "volume_per_cation_site_A3": 32.36, "by_element": {"In": {"coordination": 6.1, "bond_A": 2.16, "bader_charge_e": 2.01}, "Hf": {"coordination": 6.7, "bond_A": 2.114, "bader_charge_e": 2.72}, "O": {"coordination": 3.4, "bond_A": 2.114, "bader_charge_e": -1.36}}, "mean_anion_shifts_from_fluorite_A": {"tetragonal_along_a": 0.29, "polar_along_c": 0.929, "antipolar_along_c": 0.925}, "mean_stress_in_the_plane_GPa": -8.9}, "gap_eV": {"r²SCAN+rVV10": 4.35, "HSE06": 5.49}}}, "changes": {"from": "HfO2 with In on 6.25% of the cation sites and compensating vacancies on 1.56% of the O sites, as a (001) film at 0% biaxial strain", "the barrier to uniform reversal by the tetragonal structure, in meV per formula unit": {"r²SCAN+rVV10": -4.1, "PBEsol": -5.3, "LDA": -7.8, "HSE06": -7.0, "methods_agree_on_the_sign": "yes among these, but there is no value in r²SCAN", "note": "The other case's record lists a doubt on this."}, "the barrier to uniform reversal with the layers changing roles, in meV per formula unit": {"r²SCAN+rVV10": 0.8, "PBEsol": -0.4, "LDA": -3.0, "HSE06": -1.5, "methods_agree_on_the_sign": "too close to tell among these, but there is no value in r²SCAN", "note": "The other case's record lists a doubt on this."}, "the barrier to uniform reversal across the cation planes, in meV per formula unit": {"r²SCAN+rVV10": -19.0, "r²SCAN": -21.4, "PBEsol": -20.8, "HSE06": -27.3, "methods_agree_on_the_sign": "yes among these, but there is no value in LDA"}, "the barrier on the lowest free path found, in meV per formula unit": {"r²SCAN+rVV10": -2.8, "PBEsol": -0.3, "LDA": -3.6, "HSE06": 0.5, "methods_agree_on_the_sign": "too close to tell among these, but there is no value in r²SCAN", "note": "The other case's record lists a doubt on this."}, "the polarisation that reverses by the tetragonal structure, in μC/cm²": {"r²SCAN+rVV10": 5.6, "r²SCAN": 5.8, "PBEsol": 5.4, "LDA": 4.8, "methods_agree_on_the_sign": "yes"}, "the polarisation that reverses across the cation planes, in μC/cm²": {"r²SCAN+rVV10": -0.7, "r²SCAN": -1.0, "PBEsol": -0.5, "LDA": 0.1, "methods_agree_on_the_sign": "too close to tell"}}, "r²SCAN+rVV10_structure_at_the_top_by_the_tetragonal_structure": {"cell_A": [[10.255, 0.0, 0.0], [0.0, 9.855, 0.0], [-0.017, 0.031, 10.244]], "fractional_positions": {"In": "0.9918 0.0082 0.0175; 0.2495 0.5086 0.2696", "Hf": "0.9928 0.0072 0.5280; 0.0041 0.2449 0.2748; 0.0062 0.2487 0.7746; 0.9939 0.5038 0.0246; 0.9926 0.4998 0.5270; 0.9941 0.7394 0.2859; 0.0083 0.7475 0.7772; 0.2614 0.0078 0.2807; 0.2539 0.0048 0.7751; 0.2431 0.2458 0.0272; 0.2449 0.2540 0.5212; 0.2542 0.4970 0.7717; 0.2591 0.7415 0.0104; 0.2433 0.7455 0.5201; 0.4878 0.0023 0.0279; 0.4913 0.0031 0.5297; 0.5078 0.2460 0.2822; 0.5078 0.2476 0.7752; 0.4960 0.4987 0.0250; 0.4927 0.5020 0.5245; 0.5096 0.7416 0.2782; 0.5096 0.7417 0.7750; 0.7585 0.0008 0.2752; 0.7540 0.0022 0.7775; 0.7400 0.2412 0.0285; 0.7436 0.2458 0.5267; 0.7558 0.4977 0.2725; 0.7591 0.5034 0.7783; 0.7462 0.7488 0.0272; 0.7450 0.7485 0.5283", "O": "0.1396 0.1050 0.1462; 0.1078 0.1147 0.3957; 0.1452 0.1199 0.6440; 0.1077 0.1200 0.8907; 0.0905 0.3627 0.1299; 0.1513 0.3632 0.3824; 0.0969 0.3685 0.6355; 0.1600 0.3615 0.8823; 0.1370 0.6568 0.1478; 0.1009 0.6203 0.4081; 0.1471 0.6212 0.6511; 0.1116 0.6162 0.8988; 0.1567 0.8567 0.3585; 0.0908 0.8640 0.6294; 0.1523 0.8666 0.8911; 0.3923 0.1369 0.1529; 0.3593 0.1320 0.4059; 0.3946 0.1303 0.6553; 0.3539 0.1268 0.9035; 0.3399 0.3945 0.1252; 0.4061 0.3791 0.3906; 0.3461 0.3846 0.6352; 0.4092 0.3810 0.8836; 0.4028 0.6445 0.1339; 0.3591 0.6356 0.3936; 0.3951 0.6365 0.6409; 0.3624 0.6248 0.8876; 0.3226 0.8963 0.1231; 0.4117 0.8893 0.3771; 0.3367 0.8901 0.6263; 0.4046 0.8780 0.8832; 0.6401 0.1120 0.1482; 0.6080 0.1100 0.3977; 0.6438 0.1153 0.6466; 0.6019 0.1139 0.8988; 0.5919 0.3609 0.1351; 0.6591 0.3568 0.3796; 0.5933 0.3610 0.6298; 0.6605 0.3619 0.8820; 0.6473 0.6165 0.1465; 0.6077 0.6096 0.3963; 0.6458 0.6159 0.6483; 0.6109 0.6154 0.8978; 0.5952 0.8640 0.1331; 0.6617 0.8555 0.3787; 0.5910 0.8612 0.6322; 0.6560 0.8619 0.8844; 0.8856 0.1331 0.1475; 0.8561 0.1334 0.3948; 0.8946 0.1379 0.6431; 0.8509 0.1433 0.8884; 0.8404 0.3849 0.1262; 0.9065 0.3869 0.3804; 0.8414 0.3886 0.6308; 0.9143 0.3963 0.8754; 0.8936 0.6227 0.1531; 0.8537 0.6322 0.3979; 0.8961 0.6351 0.6490; 0.8591 0.6364 0.9011; 0.8689 0.8730 0.1420; 0.9070 0.8869 0.3896; 0.8394 0.8915 0.6313; 0.9023 0.8877 0.8775"}}, "notes_on_the_results": {"doubts": ["In LDA the band across the cation planes settled on another way than in r²SCAN+rVV10, so its top (159.3 meV per formula unit) isn't counted as this route's barrier.", "In r²SCAN no saddle was found near the free path's top, so it has no value there."]}, "run_times": ["tighter r²SCAN+rVV10 relaxations of the phases in our DFT code, 7 runs (95 atoms): 67 to 136 s each on 8 vCPUs (AMD EPYC 9755, Intel Xeon).", "one route's r²SCAN+rVV10 relaxations and elastic bands in our DFT code, with starts and steps from PET-MAD, 3 runs (95 atoms): 906 to 2,459 s each on 8 vCPUs (AMD EPYC 9755).", "a search for paths with PET-MAD, and its r²SCAN+rVV10 saddles in our DFT code, 2 runs (95 atoms): 1,282 to 2,006 s each on 16 vCPUs (AMD EPYC 9755).", "r²SCAN+rVV10 single points in our DFT code, with a search for lower electronic states and Bader charges (95 atoms): 2,469 s on 8 vCPUs (AMD EPYC 9755).", "the phases, bands and saddle relaxed again in r²SCAN, in our DFT code, with steps from PET-MAD (95 atoms): 2,838 s on 8 vCPUs (AMD EPYC 9755).", "tighter r²SCAN relaxations of the phases in our DFT code (95 atoms): 516 s on 8 vCPUs (AMD EPYC 9755).", "r²SCAN single points in our DFT code, with a search for lower electronic states (95 atoms): 1,284 s on 8 vCPUs (AMD EPYC 9755).", "the phases, bands and saddle relaxed again in PBEsol, in our DFT code, with steps from PET-MAD (95 atoms): 2,311 s on 8 vCPUs (AMD EPYC 9755).", "tighter PBEsol relaxations of the phases in our DFT code (95 atoms): 310 s on 8 vCPUs (AMD EPYC 9755).", "PBEsol single points in our DFT code, with a search for lower electronic states (95 atoms): 327 s on 8 vCPUs (AMD EPYC 9755).", "the phases, bands and saddle relaxed again in LDA, in our DFT code, with steps from PET-MAD (95 atoms): 2,346 s on 8 vCPUs (AMD EPYC 9755).", "tighter LDA relaxations of the phases in our DFT code (95 atoms): 255 s on 8 vCPUs (AMD EPYC 9755).", "LDA single points in our DFT code, with a search for lower electronic states (95 atoms): 208 s on 8 vCPUs (AMD EPYC 9755).", "HSE06 single points in our DFT code, with a search for lower electronic states (95 atoms): 99 s on one H100.", "r²SCAN+rVV10 single points in our DFT code, with a search for lower electronic states and Berry phases (95 atoms): 4,125 s on 8 vCPUs (AMD EPYC 9755).", "r²SCAN single points in our DFT code, with a search for lower electronic states and Berry phases (95 atoms): 3,378 s on 8 vCPUs (AMD EPYC 9755).", "PBEsol single points in our DFT code, with a search for lower electronic states and Berry phases (95 atoms): 1,130 s on 8 vCPUs (AMD EPYC 9755).", "LDA single points in our DFT code, with a search for lower electronic states and Berry phases (95 atoms): 866 s on 8 vCPUs (AMD EPYC 9755)."]}